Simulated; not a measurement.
{"formula": "Ti6ZnAl5", "space_group": "Cmmm", "property": "relaxed structure and formation energy", "method": {"name": "r²SCAN", "program": "dft", "known_error": "On alloys and other crystals with few anions or none in our tests, it missed measured formation enthalpies by 0.05 eV per atom and volumes by 1.5% on average. Its competing phases and elements may have used any of our builds. Put on one zero, their energies agreed within 0.13 meV per atom in nine of ten, but about one magnetic run in fifty ended in another state."}, "notes": ["A learned potential took the relaxation's first steps, and DFT finished it. No distortion of lower symmetry was looked for, except any that an order of spins or orbitals brings, so the crystal may be unstable against one.", "The hull is built from a list of measured and predicted phases of these elements, in the same method. Most of those were relaxed by a learned potential and then loosely by DFT, which in a few left the potential's cell as it was.", "In our tests the cohesive energies of 22 transition metals missed by 0.4 eV per atom on average, and a compound carries its elements' errors in proportion.", "The states at the Fermi level are averaged over about 0.1 eV.", "A label such as Ti1 counts that element's sites, in the structure's order.", "The formation energy is relative to ω-Ti (lower in r²SCAN than its usual form), hcp Zn and fcc Al.", "Our list of phases has no other structure of this formula, so none was compared.", "r²SCAN can give a metal moments that are too large, or that the real one lacks, and can choose the wrong order."], "caution": "Some of these results are doubtful; see the notes after them.", "structure": {"cell": {"a": 3.939, "b": 11.859, "c": 8.23}, "sites": [["Ti", "4k", 0, 0, 0.2508], ["Ti", "8n", 0, 0.3333, 0.248], ["Zn", "2b", 0.5, 0, 0], ["Al", "2c", 0.5, 0, 0.5], ["Al", "4i", 0, 0.1651, 0], ["Al", "4j", 0, 0.1672, 0.5]], "relaxed_in": "r²SCAN", "before_relaxation": {"source": "a calculated one from the Alexandria database", "space_group": "Cmmm", "cell": {"a": 3.975, "b": 11.891, "c": 8.158}, "sites": [["Ti", "4k", 0, 0, 0.2519], ["Ti", "8n", 0, 0.333, 0.2492], ["Zn", "2b", 0.5, 0, 0], ["Al", "2c", 0.5, 0, 0.5], ["Al", "4i", 0, 0.1654, 0], ["Al", "4j", 0, 0.1669, 0.5]]}}, "values": {"formation_energy_eV_per_atom": -0.413, "energy_above_hull_meV_per_atom": 3, "cohesive_energy_eV_per_atom": 4.37, "band_gap_eV": 0.0, "states_at_fermi_level_per_eV_per_atom": 0.46, "unenhanced_sommerfeld_coefficient_mJ_per_K2_per_mol_of_atoms": 1.09, "density_g_per_cm3": 4.21, "volume_Å3_per_atom": 16.02, "magnetic_order": "antiferromagnetic", "kind_of_order_is_decided_in_this_method": false, "net_moment_μB_per_formula_unit": 0.0, "dimensions_of_bonding": 3, "is_polar": false, "nearest_neighbours_Å": {"Al–Al": 2.78, "Zn–Al": 2.78, "Ti–Ti": 2.79}, "neighbours": {"Ti1": "4 Ti at 2.79 Å, 6 Al (2 at 2.84 and 4 at 2.85 Å) and 2 Zn at 2.85 Å [cuboctahedron]", "Ti2": "4 Ti at 2.79 Å, 7 Al (2 at 2.84, 1 at 2.85 and 4 at 2.86 Å) and 1 Zn at 2.84 Å [cuboctahedron]", "Zn": "4 Al at 2.78 Å and 8 Ti (4 at 2.84 and 4 at 2.85 Å) [cuboctahedron]", "Al1": "4 Al at 2.79 Å and 8 Ti (4 at 2.84 and 4 at 2.86 Å) [cuboctahedron]", "Al2": "2 Zn at 2.78 Å, 2 Al at 2.82 Å and 8 Ti (4 at 2.84 and 4 at 2.85 Å) [cuboctahedron]", "Al3": "4 Al (2 at 2.78 and 2 at 2.79 Å) and 8 Ti (2 at 2.85 and 6 at 2.86 Å) [cuboctahedron]"}, "shortest_distances_of_other_pairs_Å": {"Zn–Zn": 3.94}, "lowest_mixture_of_other_formulas": [{"formula": "TiAl", "space_group": "P4/mmm", "share_of_atoms": 0.5, "formation_energy_eV_per_atom": -0.444, "structure_is_from": "the Materials Project"}, {"formula": "Ti3ZnAl2", "space_group": "P4/mmm", "share_of_atoms": 0.5, "formation_energy_eV_per_atom": -0.388, "structure_is_from": "Alexandria"}], "energy_above_that_mixture_meV_per_atom": 3}, "notes_on_the_results": {"notes": ["The relaxed crystal is itself among the listed phases, one from Alexandria.", "The magnetic order is undecided, since the lowest states are too close to rank with confidence.", "In its magnetic order, a distortion strains the crystal by up to 0.4% and shifts atoms by up to 0.01 Å, which is averaged out in the structure that is given."]}, "run_times": {"relaxation_and_ground_state": ["The learned potential PET-MAD, first guess at the structure, which DFT may not use (12 atoms): 11 s on 4 vCPUs (Intel Xeon).", "r²SCAN single point, 10 runs (12 atoms): from 10 s (162 k-points, light settings) to 32 s (48 k-points, spin-polarised) on 4 vCPUs (AMD EPYC), summing to 4.0 min.", "r²SCAN single point, 38 runs (spin-polarised): from 8 s (24 atoms, 108 k-points, light settings) to 70 s (12 atoms, 576 k-points) on 16 vCPUs (AMD EPYC), summing to 12 min.", "r²SCAN relaxation, 7 runs (spin-polarised): from 20 s (12 atoms, 240 k-points, 5 steps) to 51 s (24 atoms, 120 k-points, 5 steps) on 16 vCPUs (AMD EPYC), summing to 3.6 min.", "r²SCAN single point with band energies (24 atoms, 288 k-points, bands at 196 k-points, spin-polarised): 1.7 min on 16 vCPUs (AMD EPYC).", "Together these used 5.0 vCPU-hours."]}}